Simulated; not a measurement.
{"formula": "Rb3Na2HgF9", "space_group": "P-3m1", "property": "Bader charges", "method": {"name": "r²SCAN, with Bader's analysis of the density", "program": "our DFT code", "known_error": "In our tests on over 100 crystals, our DFT code's and VASP's mean charges of an element differed by 0.01 e in the median, and by about 0.3 e at most, in perchlorates, where our DFT code's match a calculation with all the electrons."}, "notes": ["Sites are numbered by element in the order of the structure's list, and are given only where an element's atoms differ by 0.05 e or more.", "A Bader charge is not an oxidation state: in a salt it's usually smaller, and in an alloy it also counts how the atoms share the space.", "Our own script averages the atoms' charges, and gives any maximum of the density on a bond between two like atoms of a non-metal or metalloid to those atoms.", "Electrons between the atoms, as in an electride, count as an atom's unless the density has a maximum there.", "The values leave out spin–orbit coupling.", "The remaining notes are on the crystal's structure and ground state.", "Without a U, r²SCAN can turn an insulating oxide or halide with moments into a metal.", "r²SCAN can give a metal moments that are too large, or that the real one lacks, and can choose the wrong order."], "caution": "The crystal's structure or ground state is in some doubt; see the notes after the results.", "values": {"mean_charges_e": {"Rb": 0.91, "Na": 0.9, "Hg": 1.74, "F": -0.69}, "charges_of_unlike_sites_e": {"F1": -0.81, "F2": -0.64}, "mean_basin_volumes_Å3": {"Rb": 25.6, "Na": 7.6, "Hg": 14.1, "F": 16.3}}, "structure": {"cell": {"a": 6.177, "c": 7.638}, "sites": [["Rb", "1a", 0, 0, 0], ["Rb", "2d", "1/3", "2/3", 0.2847], ["Na", "2d", "1/3", "2/3", 0.8381], ["Hg", "1b", 0, 0, 0.5], ["F", "3e", 0.5, 0, 0], ["F", "6i", 0.1596, 0.8404, 0.6591]], "relaxed_in": "r²SCAN", "starting_structure": "a calculated one from the Alexandria database"}, "ground_state": {"method": "r²SCAN", "program": "our DFT code", "energy_above_hull_meV_per_atom": 22, "magnetic_order": "ferromagnetic"}, "notes_on_the_results": {"notes": ["The remaining notes are on the crystal's structure and ground state.", "The Hg ions lie on a symmetry axis and, by a rough count from the net moment, may have their d level partly filled. Uniform strains that split it led to no clearly lower state, but no run started from a Jahn–Teller distortion that alternates from ion to ion. So r²SCAN could have missed a gap that needs such a distortion, or an order of the orbitals or charges.", "The ground state's Fermi level lies about 0.2 eV below a gap of about 4.4 eV, with 2 holes between them for every 15 atoms."]}, "run_times": {"this_property": ["Our DFT code, r²SCAN single point with Bader charges (15 atoms, 8×8×8 k-mesh, spin-polarised): 37 s on 16 vCPUs (Intel Xeon)."]}}